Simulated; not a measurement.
{"series": "Rh(CH3)Cl2*, on the clean faces of conductors", "what_changes": "the face", "about": "These values are gathered from the members' own records, and the series may have further members that aren't given here. A pair of members is compared in the methods that have both. The methods disagree on it if two put it in opposite orders, each by more than any stated margin, and it's otherwise too close to tell if one is within that margin. Signs are counted likewise. A percentage is null where the mean size is within the margin. Agreement between methods doesn't show that they're right.", "quantities": [{"quantity": "the energy of Rh(solid) + CH4(g) + 2 HCl(g) → Rh(CH3)Cl2* + 1.5 H2(g), in eV", "methods_and_checks": ["Plane-wave PAW DFT. rev-vdW-DF2 made the structures and vibrations, from starts that learned potentials proposed, and r²SCAN+rVV10, optB88-vdW and RPBE are single points on those structures. optB88-vdW is close kin to rev-vdW-DF2, so their agreement shows little, and RPBE has no dispersion, so it binds large fragments too weakly. A star marks what is adsorbed. Each fragment is alone in its cell on a clean face, where a film that grows is crowded and rough. Energies are electronic, with no zero-point energy unless they say so. Against 9 binding energies of H, O and small molecules on Ru, Rh and Ir, derived from measurements, the mean absolute error was 0.33 eV (29% of the mean size) in rev-vdW-DF2, 0.49 (43%) in r²SCAN+rVV10, 0.33 (29%) in optB88-vdW and 0.29 (25%) in RPBE. In rev-vdW-DF2, all of them were too strong. RPBE's error is mostly that of NH₃ and two alkanes, which it binds too weakly or not at all. In rev-vdW-DF2, 7 differences between them of over 0.2 eV (0.61 on average) were 25% off, and 100% had the right sign. So rev-vdW-DF2 missed our pass mark (0.2 eV and 25%, with differences under 50% off and 85% right in sign). Trends between faces are barely tested. No measured case had a halogen, a precursor or a large ligand, or was on Mo or a compound. In all 26 whole reactions that were checked against tabulated enthalpies (of metal halides, carbonyls and RuO₄), all four methods put the way from the gaseous precursor to the film too far uphill, by a mean 1.6 to 1.9 eV a molecule (47% to 57% of the mean size). Their spread doesn't show this error, and how it's shared among the steps is unknown."], "members": [{"member": "Rh(111)", "rev-vdW-DF2": -0.74, "r²SCAN+rVV10": -1.15, "optB88-vdW": -0.84, "RPBE": 0.55}, {"member": "RhAl(110)", "rev-vdW-DF2": -0.82, "r²SCAN+rVV10": -1.0, "optB88-vdW": -0.95, "RPBE": 0.2}], "agreement": {"margin": 0.05, "all methods but RPBE": {"on_each_member's_sign": {"agree": 2, "disagree": 0}, "on_each_pair's_order": {"agree": 0, "disagree": 1}}, "all methods": {"on_each_member's_sign": {"agree": 0, "disagree": 2}, "on_each_pair's_order": {"agree": 0, "disagree": 1}}, "r²SCAN+rVV10 against rev-vdW-DF2": {"on_each_member's_sign": {"agree": 2, "disagree": 0}, "on_each_pair's_order": {"agree": 0, "disagree": 1}, "mean_difference": -0.295, "mean_absolute_difference_as_percent_of_the_mean_size": 37.8, "mean_absolute_difference_in_changes_between_members_as_percent_of_their_mean_size": 287.5}, "optB88-vdW against rev-vdW-DF2": {"on_each_member's_sign": {"agree": 2, "disagree": 0}, "on_each_pair's_order": {"agree": 1, "disagree": 0}, "mean_difference": -0.115, "mean_absolute_difference_as_percent_of_the_mean_size": 14.7, "mean_absolute_difference_in_changes_between_members_as_percent_of_their_mean_size": 37.5}, "RPBE against rev-vdW-DF2": {"on_each_member's_sign": {"agree": 0, "disagree": 2}, "on_each_pair's_order": {"agree": 1, "disagree": 0}, "mean_difference": 1.16, "mean_absolute_difference_as_percent_of_the_mean_size": 148.1, "mean_absolute_difference_in_changes_between_members_as_percent_of_their_mean_size": 337.5}}}]}